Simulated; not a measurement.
{"material": "Pm-3m SrTl(100) on I-4 Ni₃P(110)", "family": "joints between two conductors", "design": {"substrate": "Ni3P", "film": "SrTl", "fit": 1}, "method": "One abrupt interface between two stoichiometric slabs in vacuum, at 0 K, with the film strained to the substrate. Indices are on the axes of each space group's standard setting. Each crystal was relaxed beforehand in r²SCAN+rVV10 in VASP. The learned potential PET-MAD ranked its faces and endings, and with D3 chose the arrangement, and but for magnetic metals and some other magnets set the film's thinning and inner displacements and each slab's far face, which DFT holds as they are. r²SCAN+rVV10 in our DFT code (PAW, 480 eV, dipole correction) relaxed up to 6 Å on each side of the interface, and the same atoms of each slab alone, for up to three pairs of endings. The values are those of the pair with the highest work of separation less the cost of its two cuts, which is the potential's less what the bare slabs gain in DFT.", "check_against_measurements": {"summary": "The works were compared with published values for 30 pairs. The 6 pairs of solid elements, whose values rest on estimated surface energies, were 0.27 J/m² off (root mean square), but the 24 of a metal on a carbide, nitride or boride, mostly measured as liquid drops and then raised by 28% (the median by which the solid metals' calculated surface energies exceed their liquids' measured surface tensions), were 1.3 J/m² too high on average, and their differences hardly beat predicting none (1.15 against 1.26 J/m²). The work functions of 41 faces, nearly all of elements, were 0.31 eV off, and 0.11 eV too low on average. Works between other compounds, and the distance, are unchecked. About a fifth of the library was added after this comparison: most of its magnets, ordered alloys and semimetals, every crystal of over 24 atoms, and those with Pr, Nd or a noble gas.", "properties": {"work of separation": {"bar": "missed, with an error in a change of 1.18 J/m², against a bar of 0.45 and 1.44 for predicting no change", "least_change_taken_as_resolved": "1.45 J/m²"}, "contact potential": {"bar": "missed, with an error in a change of 0.41 eV, against a bar of 0.30 and 0.82 for predicting no change", "least_change_taken_as_resolved": "0.45 eV"}}}, "warnings": ["Nothing tests how far the two crystals would react in time, or whether this interface could be grown. Other faces, endings or oxygen contents can give very different values."], "substrate": {"formula": "Ni3P", "space_group": "I-4", "lattice_lengths_A": [8.844, 8.844, 4.317], "face": "(110)", "cells_in_the_ending": 1, "outer_planes_before_relaxing": "Ni₂, NiP at 0.4 Å, P at 1.0 Å, Ni at 1.3 Å", "on_the_relaxed_bare_face": "each element's outermost atom lies at a depth of 0.0 Å for Ni and 0.1 Å for P", "bare_work_function_eV": 4.89}, "film": {"formula": "SrTl", "space_group": "Pm-3m", "lattice_lengths_A": [4.033, 4.033, 4.033], "face": "(100)", "cells_in_the_ending": 1, "outer_planes_before_relaxing": "Sr, Tl at 2.0 Å", "on_the_relaxed_bare_face": "each element's outermost atom lies at a depth of 0.0 Å for Sr and 1.8 Å for Tl", "note": "The lattice lengths are the unstrained crystal's, and the bare levels the strained film's.", "bare_work_function_eV": 2.68}, "fit": "5 cells of SrTl(100) on 3 of Ni₃P(110), with [02-1] along [1-13], in 81.0 Å² and 126 atoms; the film is strained by +1.6% and −1.9% in the plane and +0.3% along its normal", "values": {"work_of_separation_J_per_m2": 2.02, "shortest_distance_across_A": 2.79, "contact_potential_eV": -2.2}, "standard_errors": {"work_of_separation_J_per_m2": 0.01, "contact_potential_eV": 0.63, "shortest_distance_across_A": 0.15}, "definitions": {"work_of_separation_J_per_m2": "The energy to part the interface into two relaxed slabs, with the film still strained.", "shortest_distance_across_A": "The shortest distance between an atom of the substrate and one of the film.", "contact_potential_eV": "The film's work function less the substrate's, on the bare faces that join.", "standard_errors": "Rough allowances for tied endings, a field in a slab, charge in r²SCAN's bands or a semimetal's gap on the k-mesh. They aren't statistical, and leave out the method's own error."}, "search": ["the learned potential PET-MAD, with D3's dispersion, relaxed 32 placings of 2 pairs of endings, and has a work of separation of 2.15 J/m² for this one", "Ni₃P ends, before relaxing and in one cell of its face, in Ni₂, NiP at 0.4 Å, P at 1.0 Å, Ni at 1.3 Å", "SrTl ends, before relaxing and in one cell of its face, in Sr, Tl at 2.0 Å"], "other_endings": ["in the same DFT with SrTl ending in Tl, Sr at 2.0 Å, which ranks 0.02 J/m² behind: contact potential −0.95 eV and work of separation 2.00 J/m², with a bare work function of 3.94 eV for SrTl and Tl–Ni nearest across (its joined cell's furthest atom, of Tl, moved 0.85 Å; less sure, for a slab that may have changed form)", "another pair of endings ties with the first, in this ranking or in the potential's alone, so its values could have come first"], "bonding": "shortest distance across 2.79 Å (Sr–Ni, the film's atom first); contacts within 1.17 times their covalent radii and 0.7 Å of both atoms' shortest: Sr–Ni 22.2 per nm² at 2.79–3.55 Å, Sr–P 6.2 per nm² at 2.91–3.34 Å", "structure": {"cell_A": [[6.475, 6.254, 0.0], [-6.475, 6.254, 0.0], [0.0, 0.0, 38.4]], "symbols": "Ni Ni P Ni P Ni Ni Ni Ni Ni Ni P Ni P Ni Ni Ni Ni P Ni P Ni Ni Ni Ni Ni Ni P Ni P Ni Ni Ni Ni P Ni P Ni Ni Ni Ni Ni Ni P Ni P Ni Ni Ni Ni P Ni P Ni Ni Ni Ni Ni Ni P Ni P Ni Ni Ni Ni P Ni P Ni Ni Ni Ni Ni Ni P Ni P Ni Ni Ni Ni P Ni P Ni Ni Ni Ni Ni Ni P Ni P Ni Ni Tl Sr Tl Sr Tl Sr Tl Sr Tl Sr Tl Sr Tl Sr Tl Sr Tl Sr Tl Sr Tl Sr Tl Sr Tl Sr Tl Sr Tl Sr", "substrate_atoms": 96, "positions_from_the_learned_potential_A": [[-5.28, 5.36, 7.61], [2.18, 9.21, 7.65], [-3.13, 4.74, 7.78], [1.1, 6.92, 7.89], [-1.04, 7.45, 8.2], [0.1, 9.29, 8.68], [0.01, 11.84, 9.68], [-4.33, 4.32, 9.74], [2.15, 8.19, 10.04], [-0.01, 6.96, 10.17], [0.04, 9.59, 11.07], [-3.32, 5.22, 11.4], [-5.48, 5.62, 11.98], [-1.0, 7.9, 11.93], [2.14, 9.71, 12.3], [1.18, 7.3, 12.35], [-3.14, 5.22, 13.66], [-0.01, 9.1, 13.66], [1.16, 10.9, 14.07], [-1.15, 6.93, 14.01], [1.0, 7.34, 14.58], [2.21, 9.21, 14.93], [-4.34, 5.6, 15.8], [-0.02, 10.62, 15.96], [-0.04, 8.25, 16.23], [2.17, 6.94, 16.29], [2.24, 9.59, 17.33], [1.06, 11.41, 17.77], [-3.24, 5.65, 18.02], [1.13, 7.85, 18.05], [0.04, 9.64, 18.5], [-1.0, 7.2, 18.54], [3.35, 5.36, 7.61], [-2.14, 9.21, 7.65], [-0.97, 10.99, 7.78], [-3.21, 6.92, 7.89], [1.12, 1.2, 8.2], [2.26, 3.03, 8.68], [2.17, 5.59, 9.68], [4.3, 4.32, 9.74], [-2.17, 8.19, 10.04], [-4.33, 6.96, 10.17], [2.2, 3.34, 11.07], [5.31, 5.22, 11.4], [3.16, 5.62, 11.98], [1.16, 1.64, 11.93], [-2.18, 9.71, 12.3], [-3.14, 7.3, 12.35], [-1.0, 11.49, 13.67], [2.16, 2.84, 13.66], [3.32, 4.64, 14.08], [-5.49, 6.94, 14.02], [-3.31, 7.32, 14.59], [-2.11, 9.2, 14.93], [4.3, 5.6, 15.85], [2.14, 4.35, 15.96], [-4.36, 8.21, 16.24], [-2.12, 6.99, 16.33], [-2.04, 9.56, 17.34], [3.25, 5.11, 17.82], [5.38, 5.65, 18.18], [-3.16, 7.82, 18.14], [2.14, 3.35, 18.3], [-5.32, 7.24, 18.53], [-0.96, 5.36, 7.61], [0.02, 2.96, 7.65], [1.19, 4.74, 7.78], [5.42, 6.92, 7.89], [3.28, 7.45, 8.2], [-2.06, 3.03, 8.68], [-2.15, 5.59, 9.68], [-0.02, 4.32, 9.74], [-0.01, 1.93, 10.04], [4.3, 6.96, 10.17], [-2.12, 3.34, 11.07], [0.99, 5.22, 11.4], [-1.16, 5.62, 11.98], [3.32, 7.9, 11.93], [-0.02, 3.45, 12.3], [-0.98, 1.04, 12.35], [1.18, 5.23, 13.67], [-2.16, 2.84, 13.67], [-1.0, 4.64, 14.08], [3.17, 6.93, 14.01], [5.31, 7.33, 14.61], [0.05, 2.94, 14.91], [-0.01, 5.6, 15.83], [-2.18, 4.36, 15.96], [4.29, 8.24, 16.27], [0.01, 0.71, 16.37], [0.05, 3.32, 17.28], [-1.08, 5.14, 17.78], [1.1, 5.67, 18.17], [-1.0, 1.63, 18.2], [-2.18, 3.38, 18.48], [3.32, 7.21, 18.41], [2.7, 5.41, 30.79], [1.4, 7.92, 28.83], [2.7, 5.42, 26.87], [1.42, 7.9, 24.82], [2.63, 5.29, 22.84], [1.45, 7.87, 20.9], [0.11, 10.42, 30.79], [5.29, 6.67, 28.83], [0.1, 10.42, 26.87], [5.28, 6.68, 24.81], [0.11, 10.38, 22.84], [5.27, 6.68, 20.93], [1.41, 1.66, 30.79], [0.11, 4.17, 28.83], [1.4, 1.67, 26.87], [0.08, 4.17, 24.8], [1.5, 1.76, 22.73], [0.05, 4.05, 20.48], [-1.18, 6.66, 30.79], [-2.48, 9.17, 28.83], [-1.19, 6.67, 26.87], [-2.45, 9.14, 24.81], [-1.24, 6.63, 22.69], [-2.38, 9.33, 20.58], [-2.48, 2.91, 30.79], [-3.78, 5.42, 28.83], [-2.49, 2.92, 26.87], [-3.81, 5.44, 24.81], [-2.47, 3.03, 22.79], [-3.88, 5.39, 20.69]], "relaxed_positions_A": [[-5.28, 5.36, 7.61], [2.18, 9.21, 7.65], [-3.13, 4.74, 7.78], [1.1, 6.92, 7.89], [-1.04, 7.45, 8.2], [0.1, 9.29, 8.68], [0.01, 11.84, 9.68], [-4.33, 4.32, 9.74], [2.15, 8.19, 10.04], [-0.01, 6.96, 10.17], [0.04, 9.59, 11.07], [-3.32, 5.22, 11.4], [-5.48, 5.62, 11.98], [-1.0, 7.9, 11.93], [2.14, 9.71, 12.3], [1.18, 7.3, 12.35], [-3.14, 5.23, 13.68], [-0.01, 9.1, 13.67], [1.15, 10.91, 14.09], [-1.15, 6.93, 14.02], [1.02, 7.35, 14.58], [2.22, 9.22, 14.96], [-4.34, 5.61, 15.84], [-0.03, 10.62, 15.99], [-0.05, 8.24, 16.24], [2.16, 6.95, 16.32], [2.25, 9.59, 17.36], [1.06, 11.4, 17.8], [-3.23, 5.66, 18.08], [1.12, 7.85, 18.07], [0.02, 9.63, 18.5], [-1.02, 7.21, 18.53], [3.35, 5.36, 7.61], [-2.14, 9.21, 7.65], [-0.97, 10.99, 7.78], [-3.21, 6.92, 7.89], [1.12, 1.2, 8.2], [2.26, 3.03, 8.68], [2.17, 5.59, 9.68], [4.3, 4.32, 9.74], [-2.17, 8.19, 10.04], [-4.33, 6.96, 10.17], [2.2, 3.34, 11.07], [5.31, 5.22, 11.4], [3.16, 5.62, 11.98], [1.16, 1.64, 11.93], [-2.18, 9.71, 12.3], [-3.14, 7.3, 12.35], [-1.0, 11.49, 13.69], [2.16, 2.84, 13.66], [3.31, 4.65, 14.11], [-5.48, 6.93, 14.03], [-3.3, 7.34, 14.6], [-2.1, 9.21, 14.95], [4.29, 5.6, 15.88], [2.14, 4.36, 15.99], [-4.37, 8.21, 16.25], [-2.13, 6.99, 16.34], [-2.05, 9.56, 17.37], [3.25, 5.12, 17.85], [5.39, 5.65, 18.22], [-3.19, 7.82, 18.15], [2.13, 3.35, 18.35], [-5.35, 7.24, 18.53], [-0.96, 5.36, 7.61], [0.02, 2.96, 7.65], [1.19, 4.74, 7.78], [5.42, 6.92, 7.89], [3.28, 7.45, 8.2], [-2.06, 3.03, 8.68], [-2.15, 5.59, 9.68], [-0.02, 4.32, 9.74], [-0.01, 1.93, 10.04], [4.3, 6.96, 10.17], [-2.12, 3.34, 11.07], [0.99, 5.22, 11.4], [-1.16, 5.62, 11.98], [3.32, 7.9, 11.93], [-0.02, 3.45, 12.3], [-0.98, 1.04, 12.35], [1.17, 5.23, 13.68], [-2.16, 2.84, 13.67], [-1.0, 4.65, 14.1], [3.18, 6.93, 14.02], [5.33, 7.34, 14.62], [0.06, 2.95, 14.93], [-0.01, 5.6, 15.86], [-2.19, 4.36, 15.98], [4.28, 8.23, 16.27], [-0.0, 0.7, 16.38], [0.05, 3.33, 17.31], [-1.08, 5.14, 17.79], [1.1, 5.68, 18.19], [-1.02, 1.61, 18.18], [-2.18, 3.38, 18.49], [3.3, 7.22, 18.44], [2.7, 5.41, 30.62], [1.4, 7.92, 28.66], [2.69, 5.42, 26.7], [1.4, 7.89, 24.78], [2.65, 5.32, 22.87], [1.44, 7.87, 20.96], [0.11, 10.41, 30.62], [5.28, 6.66, 28.66], [0.1, 10.42, 26.7], [5.29, 6.68, 24.76], [0.11, 10.39, 22.89], [5.27, 6.7, 21.0], [1.4, 1.66, 30.62], [0.1, 4.16, 28.66], [1.4, 1.66, 26.7], [0.08, 4.17, 24.73], [1.5, 1.74, 22.78], [0.05, 4.06, 20.55], [-1.19, 6.66, 30.62], [-2.49, 9.17, 28.66], [-1.19, 6.67, 26.7], [-2.46, 9.14, 24.76], [-1.25, 6.64, 22.73], [-2.35, 9.34, 20.64], [-2.48, 2.91, 30.62], [-3.78, 5.41, 28.66], [-2.49, 2.91, 26.7], [-3.8, 5.44, 24.76], [-2.49, 3.0, 22.86], [-3.9, 5.36, 20.77]], "largest_force_eV_per_A": 0.015}, "run_times": ["structure search with the learned potential PET-MAD and D3 (126 atoms): 173 s on 16 vCPUs (AMD EPYC).", "r²SCAN+rVV10 relaxation of a slab in our DFT code, 2 runs (96 to 126 atoms): 81 to 701 s each on 16 vCPUs (AMD EPYC, Intel Xeon).", "r²SCAN+rVV10 single point of a slab in our DFT code, 2 runs (96 to 126 atoms): 114 to 432 s each on 16 vCPUs (AMD EPYC, Intel Xeon).", "r²SCAN+rVV10 relaxation of a slab in our DFT code, 3 runs (30 to 126 atoms): 100 to 1,770 s each on 16 vCPUs (Intel Xeon).", "r²SCAN+rVV10 single point of a slab in our DFT code, 3 runs (30 to 126 atoms): 117 to 3,787 s each on 16 vCPUs (Intel Xeon)."]}